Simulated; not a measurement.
{"formula": "AgHfGeO5", "space_group": "C2/c", "property": "effective masses", "method": {"name": "r²SCAN without spin–orbit coupling or phonons, as the bare bands' conductivity masses, averaged over each edge's carriers at 300 K", "program": "The DFT code and BoltzTraP2 26.3.1"}, "notes": ["A carrier's mass is the harmonic mean over directions.", "The distance to the next band is the least at one k-point, among the states within 0.1 eV of the edge.", "The masses are averaged over magnetic domains.", "The moments are held in their order, which a real crystal may have lost at 300 K. Another order, even of nearly the same energy, can halve or double a heavy mass.", "The remaining notes are on the crystal's structure and ground state.", "r²SCAN can choose the wrong magnetic order, or give one to a crystal that really has none."], "caution": "Some of these results are doubtful; see the notes after them.", "values": {"electron_mass_mₑ": 13, "electron_masses_by_direction_mₑ": {"at 3° from a": 9.5, "along b": 9.8, "at 3° from the normal to the ab plane": 47}, "electron_density_of_states_mass_mₑ": 12, "effective_density_of_conduction_states_at_300_K_per_cm3": 1.1e+21, "distance_to_the_next_conduction_band_of_its_spin_eV": 0.0, "hole_mass_mₑ": 8.5, "hole_masses_by_direction_mₑ": {"along b": 5.7, "at 11° from a": 7.9, "at 11° from the normal to the ab plane": 19}, "hole_density_of_states_mass_mₑ": 9.4, "effective_density_of_valence_states_at_300_K_per_cm3": 7.2e+20, "distance_to_the_next_valence_band_of_its_spin_eV": 0.0}, "structure": {"cell": {"a": 6.477, "b": 9.158, "c": 7.646, "beta": 113.1}, "sites": [["Ag", "4e", 0, 0.3193, 0.25], ["Hf", "4a", 0, 0, 0], ["Ge", "4e", 0, 0.6877, 0.25], ["O", "4e", 0, 0.0873, 0.25], ["O", "8f", 0.1389, 0.1931, 0.6484], ["O", "8f", 0.1788, 0.4238, 0.9279]], "relaxed_in": "r²SCAN", "starting_structure": "a calculated one from the Alexandria database"}, "ground_state": {"method": "r²SCAN", "program": "dft", "energy_above_hull_meV_per_atom": 91, "magnetic_order": "antiferromagnetic"}, "notes_on_the_results": {"notes": ["The gap of these bands, 0.83 eV, is well under HSE06's, 2.12, so their edges may be other states than the real ones, or have other shapes.", "The magnetic cell is twice as large as the crystal's primitive cell. That folds the bands, so the next band can be the same one, brought from another wavevector.", "The remaining notes are on the crystal's structure and ground state.", "Without a U, the gap in r²SCAN of a compound with moments on an open d shell can be several times too narrow."], "on_the_method": {"known_error": "We have no test on magnets or on bands as narrow as its electrons' and holes', whose masses depend strongly on the functional, and whose real carriers often hop as small polarons."}}, "run_times": {"this_property": ["r²SCAN single point with band energies, 5 runs (32 atoms, 96 k-points, spin-polarised): from 41 s (bands at 2 k-points) to 3.5 min (bands at 310 k-points) on 16 vCPUs (AMD EPYC), summing to 12 min.", "BoltzTraP2, band interpolation and Boltzmann transport (32 atoms, 10 bands, 341 irreducible k-points): 5 s on 4 vCPUs (Intel Xeon).", "Together these used 3.1 vCPU-hours."]}}